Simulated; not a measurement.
{"formula": "C26H32Cd2N6O12", "space_group": "P-1", "property": "band gap", "method": {"name": "HSE06, without phonons or spin–orbit coupling, but for the values that name the coupling", "program": "dft", "known_error": "In our tests on crystals other than halides to which it gave 4 to 6 eV, HSE06 missed 14 measured band gaps by 0.4 eV on average, nearly always too narrow, and 28 edges of absorption by as much, either way."}, "notes": ["HSE06's band edges were sought on its k-mesh, at points where the ground state's bands lie at or near their edges, and where its own levels pointed to a narrower gap. So a place that symmetry doesn't fix is usually taken from those bands, and is only rough.", "Coordinates of k are in the reciprocal axes of the conventional cell."], "structure": {"cell": {"a": 7.489, "b": 9.696, "c": 10.47, "alpha": 88.15, "beta": 78.93, "gamma": 72.41}, "sites": [["N", "2i", -0.004, 0.2465, 0.34], ["N", "2i", 0.0478, 0.7251, 0.8593], ["N", "2i", 0.0893, 0.1461, 0.1392], ["H", "2i", 0.015, 0.5423, 0.1373], ["H", "2i", 0.0817, 0.7541, 0.0458], ["H", "2i", 0.17, 0.3685, 0.9449], ["H", "2i", 0.2109, 0.5629, 0.715], ["H", "2i", 0.209, 0.0393, 0.295], ["H", "2i", 0.2401, 0.8908, 0.4545], ["H", "2i", 0.2522, 0.6021, 0.9578], ["H", "2i", 0.2373, 0.0191, 0.9179], ["H", "2i", 0.2755, 0.8718, 0.1159], ["H", "2i", 0.3662, 0.7572, 0.3602], ["H", "2i", 0.3559, 0.3729, 0.6026], ["H", "2i", 0.3295, 0.2836, 0.7227], ["H", "2i", 0.3551, 0.4029, 0.1074], ["H", "2i", 0.4478, 0.6993, 0.1054], ["H", "2i", 0.5183, 0.8577, 0.0989], ["H", "2i", 0.5066, 0.8115, 0.5453], ["Cd", "2i", 0.003, 0.2822, 0.5537], ["C", "2i", 0.0188, 0.4317, 0.9594], ["C", "2i", 0.1026, 0.6659, 0.7396], ["C", "2i", 0.101, 0.6636, 0.9803], ["C", "2i", 0.111, 0.1327, 0.2612], ["C", "2i", 0.2428, 0.0541, 0.6611], ["C", "2i", 0.2645, 0.4339, 0.3646], ["C", "2i", 0.3373, 0.9273, 0.8604], ["C", "2i", 0.3582, 0.9275, 0.725], ["C", "2i", 0.4097, 0.3088, 0.2883], ["C", "2i", 0.4185, 0.8089, 0.0685], ["C", "2i", 0.4401, 0.8092, 0.9232], ["C", "2i", 0.4359, 0.3086, 0.1528], ["C", "2i", 0.4863, 0.8096, 0.6504], ["O", "2i", 0.1652, 0.1733, 0.7243], ["O", "2i", 0.1904, 0.5436, 0.3039], ["O", "2i", 0.224, 0.0408, 0.5448], ["O", "2i", 0.2167, 0.4251, 0.4877], ["O", "2i", 0.2353, 0.8228, 0.3885], ["O", "2i", 0.4048, 0.346, 0.6835]], "relaxed_in": "r²SCAN+rVV10", "starting_structure": "a measured one from the Crystallography Open Database"}, "values": {"band_gap_eV": 4.64, "gap_type": "indirect", "valence_top_at": "Γ", "conduction_bottom_at": "near k = (0.05, −0.22, 0.46)", "least_direct_gap_eV": 4.68, "least_direct_gap_at": "zone-boundary point k = (0, 0, 0.5)", "band_gap_with_spin_orbit_eV": 4.63}, "ground_state": {"method": "r²SCAN+rVV10", "program": "dft", "energy_above_hull_meV_per_atom": 146, "band_gap_eV": 3.84, "magnetic_order": "none"}, "notes_on_the_results": {"notes": ["The gap with spin–orbit coupling is HSE06's, less the 0.01 eV that the coupling takes from the gap in r²SCAN on this structure.", "The remaining notes are on the crystal's structure and ground state.", "Its volume ends 7% smaller than in the measured structure from which it began. The calculation leaves out thermal and zero-point expansion."]}, "run_times": {"this_property": ["HSE06 single point with band energies (78 atoms, 12 k-points, bands at 7 k-points): 48 s on 32 vCPUs (AMD EPYC).", "r²SCAN single point, 2 runs (78 atoms): 10 s (18 k-points) and 27 s (60 k-points) on 16 vCPUs (AMD EPYC).", "r²SCAN single point with band energies, 3 runs (78 atoms, 18 k-points): from 17 s (bands at 15 k-points) to 41 s (bands at 95 k-points) on 16 vCPUs (AMD EPYC), summing to 85 s.", "r²SCAN+SOC single point with band energies (78 atoms, 18 k-points, with a search for the band edges over many further k-points): 44 s on 16 vCPUs (AMD EPYC).", "Together these used 70 vCPU-minutes.", "Of these, the runs added for a study of the band edges with spin–orbit coupling (methods run: r²SCAN, r²SCAN+SOC) used 44 vCPU-minutes.", "A calculation may also rest on runs that weren't added for it."]}}